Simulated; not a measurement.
{"step": "CH3CH(CH3)NCCH2* → CH3C(CH3)NCCH2* + H*", "face": "η₂-CuAl(001)", "about": "Part of a network of reactions for the thermal atomic layer deposition of CuAl on itself. The slab was cut from the crystal at rev-vdW-DF2's lattice (a = 12.064, b = 4.085, c = 6.914 Å), and is 11.3 Å thick, with its lowest 70% of atoms held and Al and Cu outermost. That cell is monoclinic, with β = 124.9°. In rev-vdW-DF2 it had the lowest surface energy of 43 endings of 6 low-index faces that aren't polar, each in its smallest cell, at chemical potentials midway between those of the film's equilibria with its two neighbouring solids. In rev-vdW-DF2's tests of this slab with Cl, CO and an adatom, a finer k-mesh than the energies' moved an energy of adsorption by up to 0.02 eV (1.6%), a wider cell (where the site was the same) by 0.01 eV (1.1%), and more held layers by 0.05 eV (3.6%), where the percentages are of those energies' mean size. The film is taken to be this form of the crystal, though it may grow in another, or be amorphous.", "method": "Plane-wave PAW DFT in our DFT code. rev-vdW-DF2 made the structures and vibrations, from starts that learned potentials proposed, and r²SCAN+rVV10, optB88-vdW and RPBE are single points on those structures. optB88-vdW is close kin to rev-vdW-DF2, so their agreement shows little, and RPBE has no dispersion, so it binds large fragments too weakly. A star marks what is adsorbed. Each fragment is alone in its cell on a clean face, where a film that grows is crowded and rough. Energies are electronic, with no zero-point energy unless they say so. The slab is Al60Cu55, with its lowest 80 atoms held, in a cell of 1.23 nm² by 30 Å, with a dipole correction. Its k-mesh is 2×2 shifted for structures and 3×3 shifted for energies, which are extrapolated from a Gaussian smearing of 0.2 eV. Each energy had a search for lower electronic states. rev-vdW-DF2's also tested for a magnet, and the other methods have spin only where it found one. Wavenumbers are with the slab held still, so by the reduced mass the stretch of a bond to one of its atoms is too low, by up to about half where that atom is much the lighter. Reactants and products are each at their lowest found, and apart, from runs that aren't among those timed here. Free molecules and solids were relaxed in rev-vdW-DF2 too, in cells and meshes of their own, and each method has one cutoff for them and the slab. Atoms count as bonded within 1.22 times the sum of their covalent radii plus 0.1 Å, and hollows of different stacking aren't told apart.", "search": "The learned potential PET-MAD began 18 scans and 40 guesses with the bonds half made, and refined the lowest, which it also tried at 24 other places. Another learned potential climbed from 32 copies of the lowest tops. DFT tried 2 of the lowest paths, and a lower one may exist. Moves between sites and conformers are taken to be faster than the step. One calculator jumped between all these structures, which is the likely cause of any warning on its trajectory's energy.", "known_errors": ["Against 15 barriers of small molecules on Ru, Rh, Ir and NiAl, derived from measurements (three are those of functionals that match molecular beams, one of them RPBE), the mean absolute error was 0.41 eV (46% of the mean size) in rev-vdW-DF2, 0.50 (55%) in r²SCAN+rVV10, 0.35 (39%) in optB88-vdW and 0.16 (18%) in RPBE. On average rev-vdW-DF2 put the 7 from the gas 0.56 eV (77%) too low, the 5 splittings on the surface 0.29 eV (31%) too low and the 3 recombinations 0.28 eV (22%) too high. In rev-vdW-DF2, 29 differences between them of over 0.2 eV (0.87 on average) were 58% off, and 86% had the right sign. So rev-vdW-DF2 missed our pass mark (0.2 eV and 25%, with differences under 50% off and 85% right in sign). RPBE met it. Trends between faces are barely tested. No measured case had a halogen, a precursor or a large ligand, or was on Mo or a silicide.", "A random 162 steps were searched again on PET-MAD alone, about three times as hard and from another seed. In rev-vdW-DF2 its top was over 0.1 eV lower (about 14% of a typical barrier) in 24, and that much higher in 11. Only 10 of the lower ones were converged saddles that lead to the products, and those were at most 0.5 eV lower.", "As a test of the program alone, VASP made r²SCAN+rVV10 single points on the same structures for 1099 steps of smaller fragments without spin. Its barriers differed from our DFT code's by a mean 0.004 eV (0.6% of their mean size), and by at most 0.03."], "outcome": "The top is a saddle that was converged on DFT's forces, with a negative curvature along its mode. DFT relaxations from its two sides gave the structures before and after it. Those could stop at 0.05 eV/Å, so either may be a shelf and no true minimum.", "top_above_the_reactants_eV": {"rev-vdW-DF2": 0.94, "r²SCAN+rVV10": 1.0, "optB88-vdW": 0.91, "RPBE": 1.01, "range": "0.10 eV, 10% of their mean size (0.09 eV without RPBE)"}, "top_above_the_free_molecule_eV": {"rev-vdW-DF2": -1.77, "r²SCAN+rVV10": -1.79, "optB88-vdW": -1.95, "RPBE": -0.5, "range": "1.45 eV, 97% of their mean size (0.18 eV without RPBE)", "signs": "agree"}, "reaction_energy_eV": {"rev-vdW-DF2": 0.75, "r²SCAN+rVV10": 0.81, "optB88-vdW": 0.7, "RPBE": 0.7, "range": "0.11 eV, 15% of their mean size (0.11 eV without RPBE)", "signs": "agree"}, "rates": {"about": "By transition-state theory, at kT/h over the highest in free energy of the top and the two sides, with no tunnelling, diffusion or count of equivalent paths. Where two fragments meet, a constant is per site, and is to be multiplied by both coverages. The adsorbate's atoms vibrate harmonically on a rigid slab, with imaginary modes and those under 50 cm⁻¹ raised to that, which understates the entropy of what is loosely bound.", "°C": [200, 300, 400], "forward": {"rev-vdW-DF2_zero_point_change_to_the_top_eV": -0.17, "rev-vdW-DF2_prefactor_over_the_top_at_300_°C_per_s": "9.1e+12", "log10_rate_constant_per_s": {"rev-vdW-DF2": [4.7, 6.2, 7.3], "r²SCAN+rVV10": [4.1, 5.7, 6.9], "optB88-vdW": [5.0, 6.5, 7.5], "RPBE": [3.9, 5.6, 6.8], "range": [1.1, 0.9, 0.7], "range_without_RPBE": [0.9, 0.8, 0.6]}}, "backward": {"rev-vdW-DF2_zero_point_change_to_the_top_eV": -0.01, "rev-vdW-DF2_prefactor_over_the_top_at_300_°C_per_s": "6.5e+11", "log10_rate_constant_per_s": {"rev-vdW-DF2": [10.0, 10.3, 10.5], "r²SCAN+rVV10": [10.0, 10.3, 10.5], "optB88-vdW": [9.7, 10.0, 10.3], "RPBE": [8.6, 9.2, 9.5], "range": [1.4, 1.1, 1.0], "range_without_RPBE": [0.3, 0.3, 0.2]}}, "from_the_gas": {"about": "Of an ideal gas that is trapped at every collision, and then either leaves or takes this step, on 15 sites a nm².", "collisions_per_site_and_s_at_10_Pa": [8900.0, 8000.0, 7400.0], "log10_chance_per_collision": {"rev-vdW-DF2": [0.0, 0.0, 0.0], "r²SCAN+rVV10": [0.0, 0.0, 0.0], "optB88-vdW": [0.0, 0.0, 0.0], "RPBE": [-0.3, -1.1, -1.7], "range": [0.3, 1.1, 1.7], "range_without_RPBE": [0.0, 0.0, 0.0]}}}, "in_rev-vdW-DF2": {"apart": {"CH3CH(CH3)NCCH2*": "C to 1 Al (×2); N to 1 Al", "CH3C(CH3)NCCH2*": "C to 1 Al; N to 1 Al", "H*": "H to 1 Al"}, "along_the_path": {"before": {"eV_against_the_top_on_the_structures_mesh": -0.23, "parting_C6–H7_Å": 1.17, "bonded": "C to 1 Al; N to 1 Al"}, "top": {"eV_against_the_top_on_the_structures_mesh": 0.0, "parting_C6–H7_Å": 1.67, "bonded": "C to 1 Al; N to 1 Al; H to 1 Al"}, "after": {"eV_against_the_top_on_the_structures_mesh": -0.18, "parting_C6–H7_Å": 2.65, "bonded": "C to 1 Al; N to 1 Al; H to 1 Al"}}, "at_the_top": {"bonds_to_the_slab_Å": {"C4–Al(s)": [2.01], "N5–Al(s)": [1.96], "H7–Al(s)": [1.69]}, "own_bonds_Å": {"C1–C4": 1.34, "C4–N5": 1.45, "N5–C6": 1.34, "C6–C8": 1.51, "C6–C12": 1.51}, "bader_charge_e": -1.6, "bader_charges_e": {"C1": -0.08, "C4": -0.31, "N5": -1.36, "C6": 0.53, "C8": 0.03, "C12": 0.02}, "work_function_eV": {"clean": 4.09, "with_it": 3.73}, "largest_move_of_a_slab_atom_Å": 0.45, "wavenumbers_cm-1": "443i 72 103 124 150 193 202 226 242 248 288 411 417 477 603 653 722 746 840 875 897 919 976 1016 1050 1101 1231 1323 1345 1357 1365 1406 1410 1423 1434 1522 1558 2902 2943 2957 3000 3007 3018 3039 3088", "structure_Å": "C1 0.00 0.00 2.87; H2 0.53 0.50 3.69; H3 -1.09 0.04 2.89; C4 0.64 -0.62 1.86; N5 2.09 -0.63 1.85; C6 2.76 -1.47 2.65; H7 3.22 -2.77 1.71; C8 2.03 -2.32 3.66; H9 2.70 -3.10 4.04; H10 1.70 -1.70 4.51; H11 1.14 -2.78 3.22; C12 4.18 -1.11 3.01; H13 4.71 -0.63 2.17; H14 4.75 -1.99 3.33; H15 4.15 -0.38 3.84; Al(s) -0.27 -1.40 0.24; Al(s) 2.85 0.09 0.19; Al(s) 3.15 -3.50 0.19"}}, "notes": ["No barrier was sought between the gas and its adsorbed state."], "run_times": ["a search for a fragment's poses with the learned potential PET-MAD (130 atoms): 1,800 s on 16 vCPUs (Intel Xeon).", "a search for a step's saddles with the learned potential PET-MAD (130 atoms): 1,060 s on 16 vCPUs (Intel Xeon).", "rev-vdW-DF2 search for a saddle and its ends in our DFT code, with the learned potential PET-MAD choosing the steps (130 atoms): 894 s on 16 vCPUs (AMD EPYC).", "rev-vdW-DF2 relaxation of a slab in our DFT code (115 atoms): 109 s on 16 vCPUs (Intel Xeon).", "rev-vdW-DF2 single point on a slab in our DFT code, with a search for lower electronic states, 3 runs (115 to 130 atoms): 36 to 521 s each on 16 vCPUs (AMD EPYC).", "r²SCAN+rVV10 single point on a slab in our DFT code, with a search for lower electronic states, 2 runs (115 to 130 atoms): 214 to 228 s each on 16 vCPUs (AMD EPYC).", "optB88-vdW single point on a slab in our DFT code, with a search for lower electronic states, 2 runs (115 to 130 atoms): 135 to 160 s each on 16 vCPUs (Intel Xeon).", "RPBE single point on a slab in our DFT code, with a search for lower electronic states, 2 runs (115 to 130 atoms): 61 to 85 s each on 16 vCPUs (AMD EPYC, Intel Xeon).", "searches for saddles and their ends with a learned potential, and not DFT (130 atoms): 24 s on one shared H100.", "rev-vdW-DF2 force constants of an adsorbate by finite differences in our DFT code, 3 runs (130 atoms): 624 to 1,217 s each on 16 vCPUs (AMD EPYC, Intel Xeon)."]}